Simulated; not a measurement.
{"material": "In₀.₃₁₂₅Ga₀.₆₈₇₅As₀.₁₂₅Sb₀.₈₇₅/MgSe₀.₄₃₇₅Te₀.₅₆₂₅ on GaSb(110)", "family": "junctions between semiconductors of different families", "design": {"substrate": "GaSb", "face": "110", "first": "In0.3125Ga0.6875As0.125Sb0.875", "second": "MgSe0.4375Te0.5625"}, "method": "VASP, version 6.6.1. Each layer is strained to the substrate's lattice and relaxed in r²SCAN+rVV10, an alloy as one quasirandom cell of 32 atoms. Its band edges are HSE06's, plus the shift that spin–orbit coupling gives the valence edge at Γ in r²SCAN. An alloy's conduction edge is the centre of its lowest valley, by our own unfolding of the cell's states. A cubic alloy's valence edge comes from the centre of its cell's three top levels, which our own code splits again by the standard three-band formula, with the parent crystals' calculated splitting under that strain and the cell's own strength of spin–orbit coupling. A superlattice of the two, of 24 to 128 atoms and relaxed in r²SCAN, lines them up by the electrostatic potential at its inner atoms. Our own optimiser moves the atoms, and a step whose electrons don't converge is discarded and repeated with another algorithm.", "check_against_measurements": {"summary": "Against 14 measured junctions between families, the barrier for holes missed by 0.38 eV on average and by up to 0.75. Ten have germanium or its tin alloy as one side, six of them from one laboratory, and all ten steps came out too large in size. Only two join a III–V to a II–VI, and both came out about 0.2 eV too small. The other two, with silicon and copper chloride, came out 0.6 eV too small, and silicon-rich layers were left out of these rules after that was seen. Ten were measured on (001), where the offset depends on the interface's make-up, and all were calculated on (110). Barriers for electrons missed by 0.34 on average, their changes were no better than predicting none, and the gaps weren't scored.", "properties": {"barrier for holes": {"bar": "missed, with values 0.38 eV off on average against a bar of 0.34, though its error in a change is 0.17 where predicting no change has 0.49", "least_change_taken_as_resolved": "0.65 eV"}}, "failed": {"barrier for electrons": "an error in a change of 0.34 eV, against a bar of 0.17 and 0.33 for predicting no change"}}, "no_result": "The relaxation of MgSe₀.₄₃₇₅Te₀.₅₆₂₅ did not settle in 22 steps.", "run_times": ["r²SCAN+rVV10 relaxation of a strained layer in VASP (32 atoms): 2,610 s on 16 vCPUs (AMD EPYC).", "r²SCAN and HSE06 levels of a strained layer in VASP (32 atoms): 2,914 s on 16 vCPUs (AMD EPYC).", "r²SCAN levels of a strained layer, without and with spin–orbit coupling, in VASP (32 atoms): 1,478 s on 16 vCPUs (AMD EPYC).", "r²SCAN+rVV10 relaxation of a strained layer in VASP, with no result: 8,546 s on 16 vCPUs (AMD EPYC)."]}